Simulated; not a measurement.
{"formula": "AgInTe2", "space_group": "I-42d", "property": "lattice thermal conductivity", "of": {"temperature_K": 300}, "method": {"name": "the phonons' Boltzmann equation with three-phonon, four-phonon and isotope scattering, and wave-like tunnelling between branches, on forces from r²SCAN+rVV10", "program": "The DFT code, phono3py 4.13 and FourPhonon 1.3, with our own scripts for the force constants", "known_error": "In our test of r²SCAN near 300 K on 7 crystals with such strongly damped phonons, it was typically a factor of 1.4 from the measured value, and mostly too low."}, "notes": ["The conductivity is a mean over directions, for the perfect lattice as it is at 0 K, whether or not that survives to this temperature.", "The strongest bonds set the cubic forces' share, which says little of a loosely held atom.", "The carriers' medians are weighted by the heat that each mode carries, and that of the free path needn't be the product of the other two. These medians follow whichever modes still carry the heat, so more scattering can raise them.", "Branches are counted from the lowest at each wavevector.", "The phonons' mesh has 1,210 wavevectors, and a listed mode's share of the heat is that of all its equivalent wavevectors together. The modes nearest Γ also stand for the longer waves that the mesh misses, so their shares, and those of the lowest frequencies, depend on the mesh. The four-phonon rates are sampled at random, so the lifetime and share of a mode that is scattered mostly that way can be far off.", "Tunnelling between branches is in the conductivity, and is left out of the shares of the heat and of the medians. Tunnelling isn't calculated again for any figure in grains, with one isotope or without four-phonon scattering.", "The grains' walls are taken to scatter every phonon.", "Wavevectors q are in the reciprocal axes of the conventional cell.", "The values leave out spin–orbit coupling.", "The remaining notes are on the crystal's structure and ground state.", "r²SCAN+rVV10 puts Cu's and Ag's filled d levels too high, so such a compound's gap is typically 0.6 to 1.1 eV too narrow, and can close.", "With spin–orbit coupling a gap in r²SCAN+rVV10 is usually too narrow, so it needn't be nearer the real one than the gap without."], "caution": "Some of these results are doubtful; see the notes after them.", "structure": {"cell": {"a": 6.481, "c": 12.74}, "sites": [["Ag", "4a", 0, 0, 0], ["In", "4b", 0, 0, 0.5], ["Te", "8d", 0.2459, 0.25, 0.125]], "relaxed_in": "r²SCAN+rVV10", "starting_structure": "a measured one from the Crystallography Open Database"}, "values": {"conductivity_W_per_m_K": 1.6, "conductivity_by_axis_W_per_m_K": {"a": 1.6, "b": 1.6, "c": 1.7}, "isotopically_pure_conductivity_W_per_m_K": 1.6, "conductivity_in_100_nm_grains_W_per_m_K": 0.9, "lattice_thermal_diffusivity_mm2_per_s": 1.3, "isochoric_heat_capacity_MJ_per_m3_K": 1.21, "heat_carriers": {"median_free_path_nm": 91, "median_speed_km_per_s": 1.5, "median_lifetime_ps": 66, "percent_of_heat_capacity_that_carries_half_the_heat": 0.43}, "frequency_below_which_heat_is_carried_cm-1": {"50%": 16, "90%": 62}, "percent_of_heat_by_frequency_cm-1": {"0 to 10": 19, "10 to 20": 41, "20 to 30": 14, "30 to 40": 6, "40 to 50": 7, "50 to 60": 2, "60 to 70": 3, "70 to 80": 3, "over 80": 4}, "percent_of_heat_by_branch": {"1": 34, "2": 29, "3": 11, "4": 2, "5": 4, "6": 4, "7 to 24": 16}, "modes_that_carry_the_most_heat": [{"branch": 2, "at": "q = (1/11, 0, 0)", "equivalent_wavevectors": 4, "frequency_cm-1": 8, "speed_km_per_s": 1.7, "lifetime_ps": 360, "percent_of_heat": 6.2}, {"branch": 3, "at": "q = (0, 0, 1/5)", "equivalent_wavevectors": 2, "frequency_cm-1": 16, "speed_km_per_s": 3.0, "lifetime_ps": 160, "percent_of_heat": 4.9}, {"branch": 1, "at": "q = (1/11, 0, 0)", "equivalent_wavevectors": 4, "frequency_cm-1": 8, "speed_km_per_s": 1.7, "lifetime_ps": 260, "percent_of_heat": 4.2}, {"branch": 2, "at": "q = (1/11, 0, 1/5)", "equivalent_wavevectors": 8, "frequency_cm-1": 12, "speed_km_per_s": 1.7, "lifetime_ps": 140, "percent_of_heat": 4.0}, {"branch": 3, "at": "q = (1/11, 0, 0)", "equivalent_wavevectors": 4, "frequency_cm-1": 14, "speed_km_per_s": 3.0, "lifetime_ps": 51, "percent_of_heat": 2.8}, {"branch": 1, "at": "q = (1/11, 0, 1/5)", "equivalent_wavevectors": 8, "frequency_cm-1": 8, "speed_km_per_s": 1.1, "lifetime_ps": 200, "percent_of_heat": 2.7}, {"branch": 1, "at": "q = (2/11, 1/11, 1/5)", "equivalent_wavevectors": 16, "frequency_cm-1": 15, "speed_km_per_s": 1.4, "lifetime_ps": 91, "percent_of_heat": 2.6}, {"branch": 2, "at": "q = (0, 0, 1/5)", "equivalent_wavevectors": 2, "frequency_cm-1": 9, "speed_km_per_s": 1.7, "lifetime_ps": 240, "percent_of_heat": 2.3}], "heat_capacity_weighted_anharmonic_linewidth_percent_of_frequency": 5.0, "cubic_forces_at_classical_thermal_displacements_percent_of_harmonic": 24, "four_phonon_percent_of_heat_carrying_phonons_scattering": 35, "tunnelling_percent_of_conductivity": 6}, "measured": ["The measured thermal conductivity of the lattice is 2.05 W/(m K), at room temperature, by the laser flash method, on a dense polycrystal (Charoenphakdee et al., Materials Transactions, 2009).", "Defects scatter too, so a real sample's value tends to lie below a perfect crystal's.", "Measured: thermal conductivity 1.55 W/(m K) (chalcopyrite).", "Measured: thermal conductivity 0.8 W/(m K) (chalcopyrite, polycrystal, total thermal conductivity).", "Measured: thermal conductivity 0.015 W/(cm K) (chalcopyrite).", "Measured: thermal conductivity 1.57 W/(m K) (polycrystal, 295 K, less the electrons' part, laser flash).", "Measured: thermal conductivity 0.015 W/(cm K), or 1.5 W/(m K) (chalcopyrite)."], "ground_state": {"method": "r²SCAN+rVV10", "program": "dft", "energy_above_hull_meV_per_atom": 0, "magnetic_order": "none"}, "notes_on_the_results": {"notes": ["The force constants were fitted to the forces in 140 randomly displaced supercells, without the long-range forces of Born charges, which couldn't be calculated.", "The conductivity would be 69% higher without four-phonon scattering, and unchanged in the relaxation-time approximation.", "Our own correction for the longest sound waves, which phono3py's mesh samples poorly, gives 15% of the conductivity.", "At 300 K its phonons are strongly damped. Heat then also shifts their frequencies, which is left out, and can change the value by a third or more.", "A separate calculation of its harmonic spectrum, by frozen waves, found no imaginary mode at its own wavevectors."]}, "run_times": {"this_property": ["Drawing of randomly displaced supercells: 1 s on 4 vCPUs (Intel Xeon).", "r²SCAN+rVV10 single point, 128 runs: from 17 s (24 atoms, 12 k-points) to 73 s (40 atoms, 9 k-points) on 16 vCPUs, summing to 82 min.", "r²SCAN+rVV10 single point, 16 runs (24 atoms, 9 k-points): 49 to 66 s each on 4 vCPUs (AMD EPYC), summing to 16 min.", "r²SCAN DFPT permittivity and Born charges with their ground state, 2 runs (8 atoms): 5.5 min (147 k-points, 320-point k-mesh for the field's response in a reduced basis) and 19 min (600 k-points, 1,920-point k-mesh for the field's response in a reduced basis) on 16 vCPUs (Intel Xeon).", "phono3py and FourPhonon, phonon Boltzmann transport with three-phonon scattering and randomly sampled four-phonon processes, after a fit of force constants to given forces (8 atoms, 1,210 three-phonon q-points): 2.4 min on 16 vCPUs (Intel Xeon).", "Together these used 30 vCPU-hours."]}}